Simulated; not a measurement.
{"material": "amorphous SiO₂/largely crystalline HfO₂ with an oxide layer of 75% Ca and 25% Mg", "family": "dipole layers between amorphous silica and largely crystalline hafnia", "design": {"dopant": "Ca", "codopant": "Mg", "share": 25}, "added_cations_1e14_per_cm2": {"Ca": 5.44, "Mg": 1.81}, "method": "Learned potentials made this structure. NEP89 quenched the two films, and PET-MAD relaxed them, and then, with every mass set to 25 u, melted the middle of the stack at 5000 K, held it at 3200 K for 4.5 ps, cooled it to 1400 K in 9 ps and then to 100 K, and relaxed it. r²SCAN at 500 eV (PAW, Γ point, dipole correction) then relaxed it for up to 12 steps, towards 0.12 eV/Å. Atoms tagged 0 stayed where the potentials put them, and those tagged 2 moved as one body. The undoped stacks' and crystalline oxides' values were calculated beforehand in the DFT code, with the same PAW files. A threshold shift is the vacuum step of a blank, which is the same stack with a layer of HfO₂, less this stack's.", "check_against_measurements": "This method missed its check: for six elements, differences between mean shifts were 0.32 V off, where 0.25 was allowed and predicting no change gives 0.44. That supports a large change's direction, and not its size. The other quantities are unchecked. No measured shift was compared for Ca.", "limits": "There is no silicon channel, gate metal or fixed charge, and the layer was put at the interface by hand. The potentials have no explicit long-range electrostatics. PET-MAD's energies favour large dipoles more than r²SCAN's do, so it probably exaggerates differences between layers. The slab's free faces can set its gap. The melt's height is fixed by an assumed volume for each oxide, which the added thickness mostly repeats.", "note": "This is one small glass. Its step scatters from glass to glass by 0.6 to 1.2 V, depending on the layer, so only the mean of many is a prediction. A state's shares are as the DFT code divides it among the atoms, and another division would give other shares.", "zero_of_the_shifts": "The blank only adds HfO₂ to HfO₂, which should shift nothing, yet its vacuum step lies 0.26 ± 0.05 V from that of the stack with no layer, for an unknown cause. So the zero of these shifts is unsure by about that much, and those from the blank were mostly more negative than the measured ones.", "threshold_shift_of_all_cells_V": {"mean": -0.756, "standard_error": 0.079, "cells": 127, "mean_from_the_stack_with_no_layer": -0.495}, "r2SCAN": {"vacuum_step_hafnia_less_silica_eV": -0.453, "slab_gap_eV": 4.55, "highest_filled_state_shares": {"O": 0.96, "Si": 0.0, "Hf": 0.04, "Ca": 0.0, "Mg": 0.0}, "lowest_empty_state_shares": {"O": 0.58, "Si": 0.05, "Hf": 0.21, "Ca": 0.11, "Mg": 0.04}, "threshold_shift_V": -1.323, "largest_force_left_eV_per_angstrom": 0.101, "dopants": {"Ca": {"effective_coordination_number": 4.61, "oxygen_bond_angstrom": 2.341, "share_of_its_oxygens_on_Si": 0.5, "share_of_its_oxygens_on_Hf": 0.77}, "Mg": {"effective_coordination_number": 3.97, "oxygen_bond_angstrom": 1.976, "share_of_its_oxygens_on_Si": 0.75, "share_of_its_oxygens_on_Hf": 0.62}}, "Si_O_Si_bridges": 36, "oxygens_on_one_Si": 24, "O_O_bonds": 0}, "structure_from_the_learned_potentials": {"cell_angstrom": [10.5, 10.5, 29.0], "elements": "O O Si O Si Si Si O O O O Si O O O O O O O Si O Si O Si O Si Si O O Si O Si O O O O O Si O O Si O Si Si O O Si O O O O Si Si O O O Si O Si O O O O O O O O Si O Si Si O O O O O Hf O O Hf Hf Hf O O Hf O O O O O Hf O O Hf Hf Hf Hf O O O O O Hf O Hf O O O Hf O O O O O O O Hf Hf Hf Hf Hf O Hf Hf O O O O O O Hf O O Hf O O O Hf O O Hf O O O Ca Mg O Ca Ca O Ca O O Ca O O O O Ca Mg", "tags": "1010111001001001011010101001001001000011101110100000010011100111011000101121211111112112222112121211112112212112222211111121211111112111122111111111111111111111", "positions_angstrom": [[7.069, 10.358, 11.517], [4.858, 1.587, 7.778], [5.154, 7.062, 9.636], [4.294, 5.002, 6.857], [3.446, 2.292, 11.511], [8.351, 0.865, 11.213], [3.544, 3.021, 16.728], [9.667, 4.363, 6.261], [8.791, 8.791, 8.404], [10.128, 3.509, 10.461], [9.619, 6.216, 7.924], [8.195, 3.984, 6.882], [4.808, 6.312, 10.98], [8.882, 0.385, 5.31], [7.023, 5.058, 6.526], [1.399, 5.035, 11.856], [2.601, 3.229, 6.045], [7.796, 2.285, 10.684], [7.865, 4.892, 10.894], [2.325, 1.642, 6.146], [1.533, 7.001, 17.071], [7.65, 1.052, 6.156], [10.013, 9.06, 12.215], [9.894, 7.629, 8.661], [3.576, 1.324, 10.156], [5.708, 5.776, 7.114], [1.197, 8.036, 6.385], [9.904, 6.632, 12.922], [0.794, 8.129, 7.982], [0.125, 5.529, 6.831], [5.896, 8.442, 10.134], [8.999, 10.402, 8.41], [2.305, 1.253, 7.749], [2.248, 7.577, 11.791], [0.942, 1.291, 5.403], [7.701, 0.554, 7.708], [5.988, 5.991, 8.701], [3.509, 1.893, 8.656], [5.679, 8.745, 12.958], [7.774, 7.721, 11.782], [7.497, 4.177, 15.439], [0.524, 9.231, 5.532], [6.534, 8.784, 11.599], [1.592, 8.159, 15.972], [2.411, 3.067, 14.197], [8.339, 3.732, 8.479], [2.89, 4.593, 14.565], [3.242, 3.494, 8.665], [4.696, 9.592, 7.222], [5.389, 7.23, 6.452], [7.774, 2.646, 6.103], [4.857, 0.524, 6.521], [4.173, 8.086, 7.129], [10.33, 3.393, 13.132], [3.883, 7.493, 8.623], [3.593, 0.827, 5.537], [0.628, 3.613, 11.735], [2.587, 7.731, 14.748], [9.388, 7.64, 11.755], [1.544, 5.079, 7.491], [6.196, 0.616, 5.622], [3.995, 1.336, 12.721], [9.153, 4.202, 15.613], [10.039, 7.419, 10.262], [0.556, 6.672, 5.764], [9.277, 0.29, 9.969], [7.008, 4.439, 17.012], [10.387, 0.167, 5.89], [2.803, 8.039, 6.269], [2.924, 4.26, 7.26], [8.513, 3.691, 10.121], [10.269, 0.291, 7.5], [4.911, 2.746, 20.484], [8.444, 0.997, 20.898], [6.027, 4.491, 21.866], [4.995, 8.311, 16.48], [1.752, 6.238, 22.843], [4.944, 6.207, 20.27], [4.114, 10.096, 14.802], [1.595, 6.453, 19.013], [0.333, 3.288, 14.986], [4.185, 10.083, 16.862], [6.856, 2.682, 15.221], [8.445, 8.05, 20.902], [9.437, 0.989, 22.621], [8.421, 1.316, 17.168], [0.542, 8.152, 19.681], [6.025, 0.991, 21.874], [8.223, 2.739, 22.968], [3.082, 7.989, 22.805], [6.915, 6.244, 21.248], [2.104, 9.517, 16.801], [3.194, 0.694, 18.767], [1.752, 9.735, 22.847], [4.005, 7.995, 20.957], [6.916, 2.74, 21.249], [1.61, 2.618, 19.041], [8.221, 6.233, 22.964], [7.364, 2.532, 19.186], [9.082, 0.963, 12.644], [3.094, 8.052, 19.051], [4.7, 3.008, 17.832], [9.439, 4.49, 22.608], [8.069, 7.775, 17.051], [10.085, 10.248, 13.933], [3.078, 0.987, 22.794], [0.001, 2.731, 21.905], [7.6, 9.773, 19.143], [6.916, 9.741, 21.252], [8.366, 4.443, 20.916], [2.51, 6.341, 20.994], [8.221, 9.735, 22.974], [10.5, 6.237, 21.908], [10.499, 9.735, 21.916], [6.025, 7.991, 21.875], [0.712, 4.484, 23.681], [3.949, 4.496, 20.933], [4.03, 0.948, 20.948], [7.902, 9.815, 16.921], [9.213, 1.05, 19.017], [1.455, 6.716, 13.264], [10.14, 6.103, 18.688], [9.437, 7.989, 22.617], [9.072, 7.833, 18.965], [3.08, 4.491, 22.793], [0.678, 0.8, 19.569], [6.057, 0.374, 16.899], [2.534, 9.753, 20.961], [1.554, 10.233, 13.21], [0.206, 8.391, 15.091], [6.558, 2.349, 17.352], [5.011, 9.729, 20.38], [0.712, 0.989, 23.69], [2.707, 0.974, 14.22], [1.361, 5.153, 14.874], [3.868, 4.383, 15.84], [10.199, 2.891, 18.761], [1.751, 2.736, 22.841], [0.711, 7.984, 23.688], [7.444, 6.445, 19.285], [1.668, 9.654, 18.977], [1.939, 3.039, 17.059], [3.485, 5.601, 13.474], [2.483, 2.614, 20.937], [6.204, 5.001, 12.228], [3.257, 5.383, 11.452], [9.791, 9.702, 17.968], [1.519, 9.492, 11.118], [5.927, 6.568, 17.67], [7.104, 5.376, 14.45], [8.87, 6.865, 15.062], [3.708, 1.577, 15.996], [8.262, 9.862, 14.92], [6.239, 0.472, 13.893], [1.796, 2.448, 11.564], [4.233, 3.665, 11.49], [2.473, 4.547, 19.254], [0.548, 1.278, 14.98], [8.664, 4.512, 18.7], [4.468, 8.192, 14.43]]}, "structure_after_r2SCAN": {"cell_angstrom": [10.5, 10.5, 29.0], "elements": "O O Si O Si Si Si O O O O Si O O O O O O O Si O Si O Si O Si Si O O Si O Si O O O O O Si O O Si O Si Si O O Si O O O O Si Si O O O Si O Si O O O O O O O O Si O Si Si O O O O O Hf O O Hf Hf Hf O O Hf O O O O O Hf O O Hf Hf Hf Hf O O O O O Hf O Hf O O O Hf O O O O O O O Hf Hf Hf Hf Hf O Hf Hf O O O O O O Hf O O Hf O O O Hf O O Hf O O O Ca Mg O Ca Ca O Ca O O Ca O O O O Ca Mg", "tags": "1010111001001001011010101001001001000011101110100000010011100111011000101121211111112112222112121211112112212112222211111121211111112111122111111111111111111111", "positions_angstrom": [[7.007, 10.376, 11.454], [4.858, 1.587, 7.778], [5.147, 7.063, 9.626], [4.294, 5.002, 6.857], [3.416, 2.277, 11.477], [8.282, 0.888, 11.176], [3.397, 3.019, 16.585], [9.667, 4.363, 6.261], [8.791, 8.791, 8.404], [10.104, 3.418, 10.4], [9.619, 6.216, 7.924], [8.195, 3.984, 6.882], [4.785, 6.306, 10.957], [8.882, 0.385, 5.31], [7.023, 5.058, 6.526], [1.337, 5.002, 11.744], [2.601, 3.229, 6.045], [7.719, 2.308, 10.654], [7.909, 4.916, 10.875], [2.325, 1.642, 6.146], [1.349, 6.949, 16.882], [7.65, 1.052, 6.156], [9.912, 9.039, 12.159], [9.894, 7.629, 8.661], [3.58, 1.302, 10.137], [5.708, 5.776, 7.114], [1.197, 8.036, 6.385], [9.805, 6.584, 12.83], [0.794, 8.129, 7.982], [0.125, 5.529, 6.831], [5.852, 8.465, 10.082], [8.999, 10.402, 8.41], [2.305, 1.253, 7.749], [2.168, 7.55, 11.664], [0.942, 1.291, 5.403], [7.701, 0.554, 7.708], [5.988, 5.991, 8.701], [3.509, 1.893, 8.656], [5.568, 8.789, 12.88], [7.681, 7.731, 11.736], [7.362, 4.136, 15.246], [0.524, 9.231, 5.532], [6.464, 8.815, 11.555], [1.448, 8.123, 15.809], [2.318, 3.061, 14.088], [8.339, 3.732, 8.479], [2.77, 4.591, 14.447], [3.242, 3.494, 8.665], [4.696, 9.592, 7.222], [5.389, 7.23, 6.452], [7.774, 2.646, 6.103], [4.857, 0.524, 6.521], [4.173, 8.086, 7.129], [10.279, 3.364, 13.058], [3.883, 7.493, 8.623], [3.593, 0.827, 5.537], [0.591, 3.568, 11.677], [2.469, 7.701, 14.614], [9.289, 7.623, 11.707], [1.544, 5.079, 7.491], [6.196, 0.616, 5.622], [3.949, 1.336, 12.692], [9.008, 4.156, 15.471], [10.004, 7.408, 10.246], [0.556, 6.672, 5.764], [9.247, 0.316, 9.956], [6.832, 4.382, 16.802], [10.387, 0.167, 5.89], [2.803, 8.039, 6.269], [2.924, 4.26, 7.26], [8.502, 3.685, 10.108], [10.269, 0.291, 7.5], [4.707, 2.668, 20.279], [8.234, 0.912, 20.67], [5.814, 4.414, 21.64], [4.886, 8.312, 16.36], [1.539, 6.16, 22.617], [4.744, 6.13, 20.029], [3.914, 10.056, 14.7], [1.392, 6.381, 18.814], [0.235, 3.275, 14.932], [4.008, 10.06, 16.75], [6.704, 2.658, 14.986], [8.233, 7.987, 20.676], [9.224, 0.912, 22.395], [8.217, 1.245, 16.953], [0.336, 8.078, 19.479], [5.812, 0.914, 21.647], [8.01, 2.661, 22.741], [2.869, 7.912, 22.578], [6.702, 6.166, 21.022], [1.932, 9.478, 16.635], [3.018, 0.621, 18.556], [1.539, 9.658, 22.62], [3.803, 7.916, 20.742], [6.703, 2.663, 21.022], [1.408, 2.544, 18.832], [8.008, 6.156, 22.737], [7.171, 2.459, 18.968], [9.033, 0.985, 12.584], [2.892, 7.977, 18.841], [4.542, 2.991, 17.696], [9.226, 4.412, 22.382], [7.88, 7.695, 16.851], [9.97, 10.236, 13.864], [2.865, 0.91, 22.568], [-0.212, 2.654, 21.678], [7.347, 9.703, 18.919], [6.703, 9.664, 21.025], [8.152, 4.366, 20.69], [2.316, 6.258, 20.778], [8.008, 9.658, 22.748], [10.287, 6.159, 21.681], [10.286, 9.658, 21.69], [5.812, 7.914, 21.649], [0.499, 4.407, 23.454], [3.743, 4.419, 20.715], [3.83, 0.873, 20.739], [7.661, 9.731, 16.74], [9.016, 0.986, 18.795], [1.355, 6.694, 13.131], [9.947, 6.032, 18.464], [9.224, 7.912, 22.39], [8.875, 7.756, 18.751], [2.867, 4.414, 22.566], [0.478, 0.735, 19.346], [5.873, 0.362, 16.635], [2.331, 9.678, 20.743], [1.435, 10.23, 13.088], [0.074, 8.36, 14.932], [6.384, 2.311, 17.135], [4.802, 9.65, 20.152], [0.499, 0.912, 23.464], [2.564, 0.963, 14.118], [1.24, 5.142, 14.746], [3.727, 4.408, 15.745], [10.008, 2.826, 18.521], [1.538, 2.659, 22.615], [0.498, 7.906, 23.462], [7.252, 6.367, 19.07], [1.464, 9.578, 18.796], [1.772, 3.016, 16.851], [3.38, 5.594, 13.366], [2.275, 2.542, 20.716], [6.16, 4.906, 12.112], [3.202, 5.38, 11.353], [9.559, 9.63, 17.776], [1.412, 9.474, 11.037], [5.709, 6.487, 17.488], [6.991, 5.352, 14.273], [8.743, 6.816, 14.922], [3.586, 1.574, 15.866], [8.122, 9.799, 14.762], [6.034, 0.488, 13.855], [1.768, 2.41, 11.512], [4.192, 3.654, 11.426], [2.273, 4.473, 19.034], [0.447, 1.257, 14.9], [8.479, 4.449, 18.487], [4.346, 8.182, 14.317]]}, "run_times": ["melt and quench of 2 cells with the learned potential PET-MAD, 64 runs (160 atoms): 1,933 to 5,438 s each on 4 vCPUs (AMD EPYC, Intel Xeon).", "r²SCAN relaxation, 127 runs (160 atoms): 93 to 488 s each on 16 vCPUs (AMD EPYC, Intel Xeon).", "HSE06 single point, 4 runs (160 atoms): 426 to 916 s each on 16 vCPUs (AMD EPYC, Intel Xeon)."]}